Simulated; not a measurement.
{"formula": "Mn2Co2Ir2AlSi", "space_group": "P-4m2", "property": "orbital make-up of the electronic states", "method": {"name": "r²SCAN, with Löwdin's projections of the states", "program": "our DFT code", "known_error": "In our tests on 61 crystals, our DFT code and VASP agreed within 0.05 eV on a centre and 1 point on a share nine times in ten, but another choice of orbitals often changes a share by 10 to 60% of itself, and typically moves a centre by 0.1 eV, or by 0.3 for an early metal's d and 0.7 for a metal's p."}, "notes": ["Our DFT code projects the states on free atoms' orbitals, made orthogonal by Löwdin's method, and our own script averages over energy, so counts and shares are approximate.", "A shell's centre is the mean energy of the middle 80% of its filled states, over all its element's atoms, and its marks are the means around their 10% and 90% points. Its count includes its share of the bonds, so a formally empty shell has one too.", "Energies are from the Fermi level, and states are counted down to −12 eV, or −17 for Al 3p and Si 3p. A shell may have gaps between its marks, so its centre is a mean and needn't be a level. Weight in a distant band can pull a mark far out, and the centre too.", "Densities of states are of both spins, and are converged to about 5%, except beside narrow peaks and in dips. Those at the Fermi level are averaged over about 0.1 eV, so beside a steep edge they take in its tail.", "The rest of the states lies in shells that aren't named, such as most elements' outer s, or in no orbital, as between the atoms. Most metals' empty p shells aren't projected on, so their neighbours' counts and shares take in part of that weight.", "These states are calculated without spin–orbit coupling, which would split Ir 5d.", "The remaining notes are on the crystal's structure and ground state.", "r²SCAN puts the magnetic metals Cr, Fe and Co too low in energy beside many of their compounds, so one that has been made can seem unstable, most of all where that element is among its competing phases.", "r²SCAN can give a metal moments that are too large, or that the real one lacks, and can choose the wrong order."], "values": {"filled_shells": {"Mn 3d": {"electrons_per_atom": 5.7, "centre_eV": -2.48, "lower_mark_eV": -5.0, "upper_mark_eV": -0.7}, "Co 3d": {"electrons_per_atom": 7.9, "centre_eV": -1.86, "lower_mark_eV": -4.1, "upper_mark_eV": -0.7}, "Ir 5d": {"electrons_per_atom": 8.2, "centre_eV": -3.52, "lower_mark_eV": -5.8, "upper_mark_eV": -1.0}, "Al 3p": {"electrons_per_atom": 2.5, "centre_eV": -4.0, "lower_mark_eV": -6.9, "upper_mark_eV": -1.1}, "Si 3p": {"electrons_per_atom": 3.0, "centre_eV": -4.85, "lower_mark_eV": -7.1, "upper_mark_eV": -1.5}}, "states_at_the_fermi_level_per_eV_per_atom": 0.33, "mean_states_per_eV_per_atom_in_ranges_from_the_fermi_level": {"−1.5 to 0 eV": 1.18, "−0.3 to 0 eV": 0.46, "0 to 0.3 eV": 0.24, "0 to 1.5 eV": 0.19}, "shares_at_the_fermi_level_percent": {"Mn 3d": 34, "Ir 5d": 26, "Co 3d": 22, "Al 3p": 4, "Si 3p": 4, "the rest": 10}, "states_at_the_fermi_level_per_eV_per_atom_of_its_element": {"Mn 3d": 0.45, "Co 3d": 0.29, "Ir 5d": 0.34, "Al 3p": 0.12, "Si 3p": 0.1}}, "structure": {"cell": {"a": 4.133, "c": 5.864}, "sites": [["Mn", "1a", 0, 0, 0], ["Mn", "1c", 0.5, 0.5, 0.5], ["Co", "2g", 0, 0.5, 0.2555], ["Ir", "2g", 0, 0.5, 0.7413], ["Al", "1b", 0.5, 0.5, 0], ["Si", "1d", 0, 0, 0.5]], "relaxed_in": "r²SCAN", "starting_structure": "a calculated one from the Open Quantum Materials Database"}, "ground_state": {"method": "r²SCAN", "program": "our DFT code", "energy_above_hull_meV_per_atom": 37, "magnetic_order": "ferromagnetic"}, "notes_on_the_results": {"notes": ["Within 1.5 eV of the Fermi level the density of states, per eV and atom and averaged over about 0.1 eV, is highest (1.74) at −1.45 eV. It stays above half of that from −2.12 to −0.48 eV, which reaches beyond those 1.5 eV. Within 1.5 eV of the Fermi level it is lowest (0.16) at +1.45 eV."]}, "run_times": {"this_property": ["Our DFT code, r²SCAN single point with density of states (8 atoms, 486 k-points, 2,816-point k-mesh for the density of states, spin-polarised): 55 s on 16 vCPUs (AMD EPYC)."]}}